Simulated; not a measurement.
{"formula": "Ag3MoO3F3", "space_group": "R3", "property": "orbital make-up of the electronic states", "method": {"name": "r²SCAN, with Löwdin's projections of the states", "program": "our DFT code", "known_error": "In our tests on 61 crystals, our DFT code and VASP agreed within 0.05 eV on a centre and 1 point on a share nine times in ten, but another choice of orbitals often changes a share by 10 to 60% of itself, and typically moves a centre by 0.1 eV, or by 0.3 for an early metal's d and 0.7 for a metal's p."}, "notes": ["Our DFT code projects the states on free atoms' orbitals, made orthogonal by Löwdin's method, and our own script averages over energy, so counts and shares are approximate.", "A shell's centre is the mean energy of the middle 80% of its filled states, over all its element's atoms, and its marks are the means around their 10% and 90% points. Its count includes its share of the bonds, so a formally empty shell has one too.", "What a shell has below the lowest energy that is counted, as in the 2s bands of N, O and F, is left out, so its count can be short.", "Energies are from the valence-band top, and states are counted down to −12 eV. A shell may have gaps between its marks, so its centre is a mean and needn't be a level. Weight in a distant band can pull a mark far out, and the centre too.", "The shares of the highest filled and the lowest empty state are means over any states that are degenerate with them. Those within 0.3 eV can differ, since a flatter band nearby can outweigh that state.", "The remaining notes are on the crystal's structure and ground state.", "r²SCAN puts Cu's and Ag's filled d levels too high, so such a compound's gap is typically 0.8 to 1.5 eV too narrow, and can close."], "caution": "Some of these results are doubtful; see the notes after them.", "structure": {"cell": {"a": 5.918, "c": 13.725}, "sites": [["Ag", "3a", 0, 0, 0], ["Ag", "3a", 0, 0, 0.2258], ["Ag", "3a", 0, 0, 0.4858], ["Mo", "3a", 0, 0, 0.7522], ["O", "9b", 0.0285, 0.2842, 0.8062], ["F", "9b", 0.0928, 0.6929, 0.313]], "relaxed_in": "r²SCAN", "starting_structure": "a calculated one from the Open Quantum Materials Database"}, "values": {"filled_shells": {"Ag 4d": {"electrons_per_atom": 9.9, "centre_eV": -1.32, "lower_mark_eV": -3.3, "upper_mark_eV": -0.5}, "Mo 4d": {"electrons_per_atom": 3.4, "centre_eV": -5.06, "lower_mark_eV": -6.1, "upper_mark_eV": -1.6}, "O 2p": {"electrons_per_atom": 4.8, "centre_eV": -3.49, "lower_mark_eV": -5.8, "upper_mark_eV": -0.7}, "F 2p": {"electrons_per_atom": 5.7, "centre_eV": -4.21, "lower_mark_eV": -5.8, "upper_mark_eV": -2.0}}, "shares_within_0.3_eV_of_the_valence_band_top_percent": {"Ag 4d": 65, "O 2p": 25, "F 2p": 7, "Mo 4d": 2, "the rest": 2}, "shares_within_0.3_eV_of_the_conduction_band_bottom_percent": {"Mo 4d": 36, "O 2p": 12, "F 2p": 3, "Ag 4d": 2, "the rest": 47}, "shares_of_the_highest_filled_state_percent": {"Ag 4d": 61, "O 2p": 33, "F 2p": 4, "the rest": 1}, "shares_of_the_lowest_empty_state_percent": {"Mo 4d": 28, "O 2p": 10, "Ag 4d": 2, "F 2p": 2, "the rest": 58}}, "ground_state": {"method": "r²SCAN", "program": "our DFT code", "energy_above_hull_meV_per_atom": 0, "magnetic_order": "none"}, "notes_on_the_results": {"notes": ["The rest of the states lies in shells that aren't named, such as most elements' outer s, or in no orbital, as between the atoms. At the conduction-band bottom it is so large that the named shells are a poor description. Most metals' empty p shells aren't projected on, so their neighbours' counts and shares take in part of that weight."]}, "run_times": {"this_property": ["Our DFT code, r²SCAN single point with density of states (10 atoms, 5×5×5 k-mesh, 12×12×12 k-mesh for the density of states): 27 s on 16 vCPUs (AMD EPYC)."]}}